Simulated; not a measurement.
{"formula": "LiFeV(PO4)2F2", "space_group": "P1", "property": "effective masses", "method": {"name": "r²SCAN+U without spin–orbit coupling or phonons, as the bare bands' conductivity masses, averaged over each edge's carriers at 300 K", "program": "The DFT code and BoltzTraP2 26.3.1"}, "notes": ["A carrier's mass is the harmonic mean over directions.", "The distance to the next band is the least at one k-point, among the states within 0.1 eV of the edge.", "The moments are held in their order, which a real crystal may have lost at 300 K. Another order, even of nearly the same energy, can halve or double a heavy mass.", "Values are capped at 50 mₑ. A heavier mass is only rough, and the interpolation's noise can make it far too light.", "These masses can depend strongly on the U, and with the same U two codes differed by a quarter in one of our tests. Real carriers in such a crystal may hop as small polarons, which are left out.", "The remaining notes are on the crystal's structure and ground state.", "In our tests on oxides, the gap in r²SCAN with a U missed measured ones by 0.5 eV on average, and was about as often too wide as too narrow.", "r²SCAN+U can choose the wrong magnetic order, or give one to a crystal that really has none."], "caution": "Some of these results are doubtful; see the notes after them.", "values": {"electron_mass_mₑ": 4.0, "electron_masses_by_direction_mₑ": {"along a": 1.4, "at 19° from the normal to the ab plane": 31, "at 20° from b": "over 50"}, "electron_density_of_states_mass_mₑ": 8.2, "effective_density_of_conduction_states_at_300_K_per_cm3": 5.9e+20, "distance_to_the_next_conduction_band_of_its_spin_eV": 0.03, "hole_mass_mₑ": 34, "hole_masses_by_direction_mₑ": {"at 12° from a": 19, "at 14° from the normal to the ab plane": 43, "at 13° from the normal to the ac plane": "over 50"}, "hole_density_of_states_mass_mₑ": 14, "effective_density_of_valence_states_at_300_K_per_cm3": 1.3e+21, "distance_to_the_next_valence_band_of_its_spin_eV": 0.45}, "structure": {"cell": {"a": 5.074, "b": 5.281, "c": 7.264, "alpha": 109.86, "beta": 105.86, "gamma": 97.04}, "sites": [["Li", "1a", 0, 0, 0], ["Fe", "1a", 0.5783, 0.9355, 0.3328], ["V", "1a", 0.0698, 0.4336, 0.8225], ["P", "1a", 0.5047, 0.5578, 0.5857], ["P", "1a", 0.6329, 0.3156, 0.0688], ["O", "1a", 0.3115, 0.2289, 0.9531], ["O", "1a", 0.3356, 0.5642, 0.7392], ["O", "1a", 0.4265, 0.2652, 0.4234], ["O", "1a", 0.4284, 0.77, 0.4973], ["O", "1a", 0.7248, 0.1032, 0.1576], ["O", "1a", 0.7245, 0.6123, 0.2253], ["O", "1a", 0.7936, 0.2883, 0.9092], ["O", "1a", 0.8181, 0.6491, 0.7278], ["F", "1a", 0.2067, 0.7573, 0.0845], ["F", "1a", 0.934, 0.121, 0.5693]], "relaxed_in": "r²SCAN+U (U = 2.5 eV on Fe and 1 eV on V)", "starting_structure": "a calculated one from the Materials Project"}, "ground_state": {"method": "r²SCAN+U", "program": "dft", "energy_above_hull_meV_per_atom": 3, "magnetic_order": "antiferromagnetic"}, "notes_on_the_results": {"notes": ["Electrons: 1.39 mₑ along a, 30.6 at 19° from the normal to the ab plane and 270 at 20° from b, with a harmonic mean of 3.98. Their density-of-states mass, with all bands and valleys, is 8.18 mₑ. At the edge's own wavevector, the next band of its spin lies 0.08 eV higher. Among the states within 0.1 eV of the edge, that vertical distance falls to about 0.03 eV.", "Holes: 19.3 mₑ at 12° from a, 43.0 at 14° from the normal to the ab plane and 72 at 13° from the normal to the ac plane, with a harmonic mean of 33.7. Their density-of-states mass, with all bands and valleys, is 14.0 mₑ. At the edge's own wavevector, the next band of its spin lies 0.50 eV lower. Among the states within 0.1 eV of the edge, that vertical distance falls to about 0.45 eV.", "The gap of these bands, 1.54 eV, is well under HSE06's, 3.09, but HSE06 can overstate the gaps of such compounds, so either may be the nearer.", "The magnetic cell is twice as large as the crystal's primitive cell. That folds the bands, so the next band can be the same one, brought from another wavevector."], "on_the_method": {"known_error": "We have no test on magnets or on bands as narrow as its electrons' and holes', whose masses depend strongly on the functional and the U, and whose real carriers often hop as small polarons."}}, "run_times": {"this_property": ["r²SCAN+U single point with band energies, 5 runs (30 atoms, 135 k-points, spin-polarised): from 1.7 min (bands at 86 k-points) to 6.6 min (bands at 320 k-points) on 16 vCPUs (Intel Xeon), summing to 20 min.", "BoltzTraP2, band interpolation and Boltzmann transport (30 atoms, 8 bands, 618 irreducible k-points): 10 s on 4 vCPUs (AMD EPYC).", "Together these used 5.3 vCPU-hours."]}}